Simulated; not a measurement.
{"formula": "RbTmSiSe4", "space_group": "P2_1/m", "property": "band gap", "method": {"name": "HSE06, without phonons or spin–orbit coupling", "program": "our DFT code", "known_error": "In our tests on six semiconductors with 4f electrons in the core, HSE06's gap was narrower than the measured one, mostly an edge of absorption, by 0.35 eV on average and by up to 0.6."}, "notes": ["HSE06's band edges were sought on its k-mesh, at points where the ground state's bands lie at or near their edges, and where its own levels pointed to a narrower gap. So a place that symmetry doesn't fix is usually taken from those bands, and is only rough.", "Real 4f levels can lie within the gap, and absorb light below it.", "Coordinates of k are in the reciprocal axes of the conventional cell.", "The remaining notes are on the crystal's structure and ground state.", "Tm is calculated as trivalent, with its 4f electrons held in the core, so their moment and levels are left out. Its PAW file is pslibrary's, regenerated with an added f projector that was set by agreement with VASP.", "Tm's empty 4f level may really lie below the conduction band, and narrow the gap."], "values": {"band_gap_eV": 2.77, "gap_type": "indirect", "valence_top_at": "Γ", "conduction_bottom_at": "near k = (0.48, 0, −0.22)", "least_direct_gap_eV": 2.93, "least_direct_gap_at": "zone-boundary point k = (0.5, 0, −0.5)"}, "structure": {"cell": {"a": 6.528, "b": 6.899, "c": 9.168, "beta": 108.87}, "sites": [["Rb", "2e", 0.2518, 0.25, 0.4421], ["Tm", "2e", 0.272, 0.25, 0.9494], ["Si", "2e", 0.7187, 0.25, 0.8316], ["Se", "2e", 0.9131, 0.25, 0.6699], ["Se", "2e", 0.9357, 0.25, 0.078], ["Se", "4f", 0.4852, 0.505, 0.7937]], "relaxed_in": "r²SCAN+rVV10", "starting_structure": "a calculated one from the Alexandria database"}, "ground_state": {"method": "r²SCAN+rVV10", "program": "our DFT code", "energy_above_hull_meV_per_atom": 0, "band_gap_eV": 2.3, "magnetic_order_without_4f_moments": "none"}, "run_times": {"this_property": ["Our DFT code, HSE06 single point with band energies (14 atoms, 24 k-points, bands at 5 k-points): 2.1 min on 16 vCPUs (Intel Xeon)."]}}